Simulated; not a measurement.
{"formula": "RbMgHF2", "space_group": "P4/mmm", "property": "orbital make-up of the electronic states", "method": {"name": "r²SCAN, with Löwdin's projections of the states", "program": "our DFT code", "known_error": "In our tests on 61 crystals, our DFT code and VASP agreed within 0.05 eV on a centre and 1 point on a share nine times in ten, but another choice of orbitals often changes a share by 10 to 60% of itself, and typically moves a centre by 0.1 eV, or by 0.3 for an early metal's d and 0.7 for a metal's p."}, "notes": ["Our DFT code projects the states on free atoms' orbitals, made orthogonal by Löwdin's method, and our own script averages over energy, so counts and shares are approximate.", "A shell's centre is the mean energy of the middle 80% of its filled states, over all its element's atoms, and its marks are the means around their 10% and 90% points. Its count includes its share of the bonds, so a formally empty shell has one too.", "What a shell has below the lowest energy that is counted, as in the 2s bands of N, O and F, is left out, so its count can be short.", "Energies are from the valence-band top, and states are counted down to −12 eV, or −17 for Rb 4p. A shell may have gaps between its marks, so its centre is a mean and needn't be a level. Weight in a distant band can pull a mark far out, and the centre too.", "The shares of the highest filled and the lowest empty state are means over any states that are degenerate with them. Those within 0.3 eV can differ, since a flatter band nearby can outweigh that state.", "These states are calculated without spin–orbit coupling, which would split Rb 4p.", "The remaining notes are on the crystal's structure and ground state.", "The gap in r²SCAN is typically 20 to 30% too narrow, by our tests."], "caution": "Some of these results are doubtful; see the notes after them.", "values": {"filled_shells": {"Rb 4p": {"electrons_per_atom": 6.0, "centre_eV": -8.78, "lower_mark_eV": -9.0, "upper_mark_eV": -8.1}, "H 1s": {"electrons_per_atom": 1.7, "centre_eV": -0.42, "lower_mark_eV": -2.1, "upper_mark_eV": -0.1}, "F 2p": {"electrons_per_atom": 5.8, "centre_eV": -3.61, "lower_mark_eV": -4.9, "upper_mark_eV": -2.9}}, "shares_within_0.3_eV_of_the_valence_band_top_percent": {"H 1s": 78, "F 2p": 11, "the rest": 11}, "shares_within_0.3_eV_of_the_conduction_band_bottom_percent": {"F 2p": 2, "H 1s": 1, "the rest": 97}, "shares_of_the_highest_filled_state_percent": {"H 1s": 89, "F 2p": 7, "the rest": 4}, "shares_of_the_lowest_empty_state_percent": {"the rest": 100}}, "structure": {"cell": {"a": 4.076, "c": 4.068}, "sites": [["Rb", "1a", 0, 0, 0], ["Mg", "1d", 0.5, 0.5, 0.5], ["H", "1c", 0.5, 0.5, 0], ["F", "2e", 0, 0.5, 0.5]], "relaxed_in": "r²SCAN", "starting_structure": "a calculated one from the Alexandria database"}, "ground_state": {"method": "r²SCAN", "program": "our DFT code", "energy_above_hull_meV_per_atom": 20, "magnetic_order": "none"}, "notes_on_the_results": {"notes": ["The highest energy at which Rb 4p holds most of the states is −8.46 eV, and the next band begins 2.70 eV above that.", "The rest of the states lies in shells that aren't named, such as most elements' outer s, or in no orbital, as between the atoms. At the conduction-band bottom it is so large that the named shells are a poor description. Most metals' empty p shells aren't projected on, so their neighbours' counts and shares take in part of that weight."]}, "run_times": {"this_property": ["Our DFT code, r²SCAN single point with density of states (5 atoms, 6×6×6 k-mesh, 14×14×14 k-mesh for the density of states): 12 s on 4 vCPUs (Intel Xeon)."]}}